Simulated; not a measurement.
{"material": "amorphous P₂Si₂O₉ on Ge", "family": "amorphous insulators on silicon, germanium and other cubic channels", "design": {"channel": "Ge", "host": "Si", "guest": "P", "share": 0.5, "nitrogen": 0}, "what": "one cell of amorphous P₂Si₂O₉", "formula": "O81P18Si18", "method": "Quenched from the melt with the learned potential PET-MAD, which also gave the vibrations, and relaxed with its cell in r²SCAN (our DFT code). The gap with vibrations is from one snapshot, so its difference from the gap at rest is noisy. A gap is at Γ. It passes over one filled level for every 20 anions, and up to as many empty ones that are spread over fewer than ten atoms. The optical permittivity is from r²SCAN in VASP.", "check_against_measurements": {"summary": "This method failed its check, against internal photoemission from one group on 12 channels and photoemission from seven groups on silicon. Between channels, a change in the insulator's conduction edge over the channel's valence edge was 0.68 eV off (root mean square), where 0.5 was allowed and predicting no change gives 0.70. A change of insulator was 0.69 eV off for electrons, against 0.64, and 0.87 for holes, against 0.92. Without silica, both were about twice as far off as predicting no change. Against internal photoemission, the conduction edges of insulators other than silica lay 0.5 eV too low on silicon, on average, and 0.5 eV too high on germanium. Barriers for holes were 0.7 eV too high on average, and Al₂O₃'s and HfO₂'s on silicon 0.9 to 2.3 eV too high. Nine of the alloy channels weren't compared, SiGe among them. The channel's gap, which the barrier for electrons subtracts, is unchecked, as are the density, the permittivity and the bonds.", "properties": {}}, "caveats": ["By our own rule, a cell is partly crystallised if its cations' strongest Bragg peak is over half a perfect crystal's. Glassy ones have 0.15 to 0.4 of it, and some lie between.", "The hybrid's gaps of these glasses can miss those of real films by about 2 eV either way. Silica's is 9.9 eV against a measured 8.9 (Afanas'ev and Stesmans, 2000)."], "quench_ps": 13.8, "partly_crystallised": false, "density_g_cm3": 2.078, "optical_permittivity_zz": 2.052, "gap_ev": {"r2scan": 5.292, "hse06": 6.374, "dielectric_dependent_pbe0": 9.614, "dielectric_dependent_pbe0_with_vibrations": 9.051}, "cations": {"P": {"anions_around": 4.0, "median_bond_angstrom": 1.557}, "Si": {"anions_around": 4.111, "median_bond_angstrom": 1.626}}, "largest_force_left_ev_angstrom": 0.051, "structure_from_learned_potential": {"lattice_angstrom": [[12.324, 0.0, 0.0], [0.0, 12.324, 0.0], [0.0, 0.0, 12.324]], "sites_fractional": [["O", 0.4092, 0.3438, 0.8771], ["O", 0.0297, 0.3739, 0.9824], ["O", 0.2831, 0.672, 0.405], ["O", 0.0833, 0.7871, 0.3335], ["P", 0.1161, 0.9097, 0.3024], ["O", 0.5214, 0.2717, 0.6484], ["O", 0.1576, 0.8949, 0.1846], ["P", 0.2046, 0.5592, 0.1544], ["Si", 0.902, 0.3505, 0.9871], ["P", 0.4651, 0.6768, 0.5885], ["O", 0.2203, 0.8724, 0.9755], ["P", 0.0009, 0.7122, 0.3956], ["Si", 0.3352, 0.46, 0.5756], ["O", 0.2658, 0.6774, 0.1683], ["P", 0.7787, 0.8092, 0.4742], ["O", 0.2468, 0.8615, 0.5699], ["P", 0.1124, 0.1339, 0.5832], ["Si", 0.8007, 0.2127, 0.8163], ["Si", 0.1171, 0.2866, 0.9406], ["P", 0.8824, 0.7163, 0.2006], ["O", 0.1504, 0.0316, 0.5137], ["O", 0.1746, 0.5349, 0.2804], ["O", 0.7773, 0.137, 0.9292], ["O", 0.8185, 0.808, 0.2356], ["Si", 0.3139, 0.0679, 0.8091], ["Si", 0.3187, 0.8497, 0.6834], ["O", 0.6636, 0.42, 0.1998], ["O", 0.7936, 0.1791, 0.5164], ["O", 0.724, 0.5946, 0.9637], ["O", 0.2668, 0.0498, 0.0896], ["O", 0.3798, 0.5861, 0.6017], ["P", 0.806, 0.9179, 0.68], ["O", 0.2353, 0.4819, 0.492], ["O", 0.0349, 0.9913, 0.3228], ["O", 0.7181, 0.9826, 0.7271], ["O", 0.9694, 0.8007, 0.9544], ["Si", 0.4507, 0.2829, 0.9838], ["Si", 0.672, 0.1624, 0.468], ["O", 0.8838, 0.9922, 0.609], ["O", 0.533, 0.1849, 0.9463], ["O", 0.7752, 0.8192, 0.6062], ["O", 0.8802, 0.1702, 0.7205], ["O", 0.3351, 0.9732, 0.7206], ["O", 0.9324, 0.7716, 0.4759], ["O", 0.3085, 0.4005, 0.6877], ["P", 0.3831, 0.7309, 0.1515], ["O", 0.5771, 0.2299, 0.2003], ["O", 0.4562, 0.6772, 0.0781], ["O", 0.8845, 0.2386, 0.0636], ["O", 0.7368, 0.546, 0.7121], ["O", 0.3574, 0.2239, 0.0536], ["O", 0.1614, 0.216, 0.0427], ["O", 0.3979, 0.0419, 0.9084], ["Si", 0.9756, 0.8757, 0.8513], ["O", 0.5769, 0.6431, 0.6246], ["O", 0.186, 0.2259, 0.5837], ["O", 0.8409, 0.446, 0.05], ["O", 0.5171, 0.3649, 0.0621], ["O", 0.8794, 0.8581, 0.7638], ["O", 0.5427, 0.0143, 0.1949], ["O", 0.5308, 0.489, 0.7531], ["P", 0.5456, 0.348, 0.5517], ["P", 0.2582, 0.1754, 0.1159], ["O", 0.9966, 0.1573, 0.5386], ["P", 0.5227, 0.0673, 0.8976], ["O", 0.1967, 0.0559, 0.8652], ["O", 0.0875, 0.0765, 0.694], ["O", 0.7731, 0.9179, 0.4283], ["O", 0.4705, 0.71, 0.4659], ["O", 0.272, 0.474, 0.1085], ["O", 0.4254, 0.7399, 0.277], ["O", 0.0463, 0.2038, 0.8665], ["O", 0.2786, 0.776, 0.784], ["O", 0.3226, 0.1904, 0.7624], ["Si", 0.0276, 0.6871, 0.0143], ["Si", 0.1942, 0.572, 0.4041], ["Si", 0.2512, 0.9207, 0.0924], ["Si", 0.5933, 0.1614, 0.6866], ["O", 0.6118, 0.1038, 0.5705], ["O", 0.2481, 0.2001, 0.2302], ["P", 0.7722, 0.183, 0.047], ["Si", 0.6234, 0.1031, 0.2241], ["O", 0.1361, 0.6876, 0.9328], ["P", 0.2562, 0.9635, 0.4893], ["O", 0.0784, 0.6263, 0.4483], ["P", 0.6235, 0.5262, 0.6889], ["O", 0.7408, 0.1068, 0.1372], ["O", 0.9829, 0.0063, 0.874], ["O", 0.4331, 0.3909, 0.5157], ["P", 0.405, 0.6545, 0.3676], ["O", 0.7307, 0.706, 0.4431], ["O", 0.098, 0.589, 0.1002], ["P", 0.821, 0.5697, 0.0244], ["O", 0.2264, 0.9159, 0.3729], ["O", 0.3572, 0.8535, 0.1331], ["O", 0.5239, 0.0884, 0.7691], ["O", 0.4294, 0.7808, 0.6468], ["O", 0.9333, 0.6014, 0.9742], ["O", 0.6928, 0.2814, 0.0443], ["O", 0.5978, 0.988, 0.9391], ["Si", 0.3123, 0.3195, 0.7921], ["O", 0.8478, 0.3229, 0.8699], ["O", 0.0936, 0.8512, 0.7961], ["O", 0.3602, 0.0179, 0.4936], ["Si", 0.1834, 0.7945, 0.8746], ["O", 0.204, 0.3421, 0.8622], ["Si", 0.8815, 0.1241, 0.5958], ["P", 0.6132, 0.3333, 0.1392], ["O", 0.6029, 0.2825, 0.4626], ["O", 0.6869, 0.2234, 0.7539], ["O", 0.6208, 0.4441, 0.5762], ["O", 0.6713, 0.1171, 0.3482], ["O", 0.8235, 0.6175, 0.1461], ["O", 0.4305, 0.5411, 0.3479], ["O", 0.9848, 0.7412, 0.1336], ["O", 0.9369, 0.6514, 0.3065], ["Si", 0.0752, 0.0842, 0.8256]]}, "structure_after_r2scan": {"lattice_angstrom": [[13.341, 0.751, 0.253], [0.751, 12.015, 0.39], [0.253, 0.39, 11.818]], "sites_fractional": [["O", 0.3568, 0.3535, 0.9111], ["O", 0.9951, 0.3633, 0.9883], ["O", 0.285, 0.6633, 0.3683], ["O", 0.0673, 0.8139, 0.3504], ["P", 0.0928, 0.9352, 0.3005], ["O", 0.5356, 0.2394, 0.6711], ["O", 0.1248, 0.9105, 0.1758], ["P", 0.2278, 0.5214, 0.1473], ["Si", 0.8747, 0.3677, 0.9913], ["P", 0.4495, 0.6783, 0.563], ["O", 0.2008, 0.8639, 0.9691], ["P", 0.0098, 0.72, 0.4081], ["Si", 0.3383, 0.469, 0.5865], ["O", 0.2684, 0.6441, 0.141], ["P", 0.8088, 0.816, 0.4912], ["O", 0.2387, 0.8919, 0.5612], ["P", 0.0964, 0.1588, 0.5777], ["Si", 0.7986, 0.2276, 0.8223], ["Si", 0.0947, 0.2918, 0.9402], ["P", 0.9349, 0.7326, 0.1855], ["O", 0.1483, 0.0753, 0.4897], ["O", 0.1824, 0.5197, 0.2754], ["O", 0.8034, 0.1392, 0.9392], ["O", 0.8974, 0.8501, 0.1852], ["Si", 0.3156, 0.0747, 0.7969], ["Si", 0.3213, 0.8722, 0.6625], ["O", 0.6262, 0.3685, 0.2143], ["O", 0.7928, 0.2138, 0.5149], ["O", 0.7968, 0.6863, 0.9378], ["O", 0.2464, 0.0407, 0.0716], ["O", 0.3659, 0.6013, 0.5901], ["P", 0.8225, 0.9443, 0.6922], ["O", 0.2515, 0.4812, 0.493], ["O", 0.0171, 0.0272, 0.3225], ["O", 0.7377, 0.0128, 0.7525], ["O", 0.9983, 0.7842, 0.956], ["Si", 0.4148, 0.2735, 0.0067], ["Si", 0.6879, 0.1734, 0.4736], ["O", 0.8836, 0.0197, 0.6099], ["O", 0.4916, 0.1827, 0.9389], ["O", 0.7903, 0.8499, 0.6253], ["O", 0.8795, 0.197, 0.7206], ["O", 0.3461, 0.994, 0.6925], ["O", 0.9441, 0.7517, 0.5094], ["O", 0.2926, 0.4262, 0.7047], ["P", 0.3626, 0.7123, 0.1159], ["O", 0.5709, 0.1709, 0.1963], ["O", 0.416, 0.6958, 0.0087], ["O", 0.8444, 0.2657, 0.0842], ["O", 0.6752, 0.536, 0.7519], ["O", 0.34, 0.1999, 0.0843], ["O", 0.1567, 0.2299, 0.0462], ["O", 0.3946, 0.0292, 0.8953], ["Si", 0.9954, 0.8758, 0.8543], ["O", 0.5518, 0.6277, 0.6015], ["O", 0.1508, 0.2525, 0.598], ["O", 0.8288, 0.4886, 0.0338], ["O", 0.4892, 0.3343, 0.0809], ["O", 0.8953, 0.883, 0.7794], ["O", 0.6268, 0.9495, 0.2629], ["O", 0.4842, 0.4933, 0.7545], ["P", 0.5433, 0.3304, 0.5779], ["P", 0.2369, 0.1599, 0.123], ["O", 0.9882, 0.1869, 0.5299], ["P", 0.5065, 0.0555, 0.913], ["O", 0.2039, 0.0504, 0.8421], ["O", 0.0761, 0.0776, 0.6839], ["O", 0.8235, 0.9168, 0.4206], ["O", 0.4518, 0.7045, 0.4304], ["O", 0.3053, 0.4279, 0.1318], ["O", 0.4294, 0.6852, 0.2265], ["O", 0.0501, 0.2033, 0.8653], ["O", 0.2874, 0.7963, 0.7713], ["O", 0.3138, 0.2077, 0.7699], ["Si", 0.0676, 0.6575, 0.0035], ["Si", 0.2057, 0.5677, 0.3943], ["Si", 0.2215, 0.9136, 0.0863], ["Si", 0.6325, 0.1261, 0.7123], ["O", 0.6536, 0.0928, 0.5801], ["O", 0.2109, 0.1583, 0.2433], ["P", 0.7681, 0.1837, 0.0564], ["Si", 0.6586, 0.0658, 0.2473], ["O", 0.1654, 0.6709, 0.9135], ["P", 0.2415, 0.9878, 0.4609], ["O", 0.097, 0.6291, 0.4444], ["P", 0.5822, 0.5161, 0.7026], ["O", 0.7578, 0.0927, 0.147], ["O", 0.0091, 0.0029, 0.8853], ["O", 0.4357, 0.3827, 0.549], ["P", 0.4024, 0.6296, 0.3448], ["O", 0.7558, 0.7196, 0.4786], ["O", 0.1396, 0.5355, 0.0687], ["P", 0.8616, 0.6101, 0.0095], ["O", 0.1999, 0.9313, 0.3578], ["O", 0.3158, 0.8338, 0.142], ["O", 0.5509, 0.0593, 0.7875], ["O", 0.4205, 0.7929, 0.6114], ["O", 0.9759, 0.5843, 0.972], ["O", 0.6655, 0.2576, 0.0367], ["O", 0.5623, 0.9808, 0.9948], ["Si", 0.2843, 0.3357, 0.8098], ["O", 0.8264, 0.3413, 0.8735], ["O", 0.099, 0.8443, 0.7788], ["O", 0.3396, 0.0257, 0.4409], ["Si", 0.1914, 0.7908, 0.8588], ["O", 0.1693, 0.3585, 0.8593], ["Si", 0.8827, 0.157, 0.5918], ["P", 0.5863, 0.2896, 0.146], ["O", 0.5972, 0.282, 0.4713], ["O", 0.6901, 0.2201, 0.7725], ["O", 0.6087, 0.4227, 0.6048], ["O", 0.7008, 0.1281, 0.3527], ["O", 0.8677, 0.6476, 0.1387], ["O", 0.4339, 0.5106, 0.3616], ["O", 0.0439, 0.6987, 0.1375], ["O", 0.9494, 0.6748, 0.3157], ["Si", 0.0852, 0.0824, 0.8211]]}, "run_times": ["r²SCAN and HSE06 on the channel's crystal in our DFT code (8 atoms): 44 s on 16 vCPUs (Intel Xeon).", "melt, quench and vibrations of the glass with PET-MAD, 6 runs (117 atoms): 1,514 to 3,008 s each on 4 vCPUs (AMD EPYC, Intel Xeon).", "r²SCAN relaxation of the glass in our DFT code, 6 runs (117 atoms): 183 to 1,057 s each on 16 vCPUs (AMD EPYC).", "levels of the glass in our DFT code, once with HSE06 and twice with dielectric-dependent PBE0, 6 runs (117 atoms): 254 to 480 s each on 16 vCPUs (AMD EPYC).", "melt and quench of the insulator on the channel with PET-MAD, 10 runs (247 atoms): 1,294 to 3,708 s each on 16 vCPUs (AMD EPYC).", "r²SCAN relaxation of the stack in our DFT code, 10 runs (247 atoms): 324 to 929 s each on 16 vCPUs (AMD EPYC, Intel Xeon)."]}